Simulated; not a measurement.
{"subject": "2H-MoSe₂ with S on 6.25% of the Se sites (2.0×10²¹ cm⁻³)", "series": ["Dopants on 6.25% of the Se sites of 2H-MoSe₂ (2.0×10²¹ cm⁻³)", "S on Se in 2H-MoSe₂"], "host": {"name": "2H-MoSe₂", "space_group": "P6_3/mmc", "conventional_vectors_ang": {"a": [3.305, 0.0, 0.0], "b": [-1.653, 2.863, 0.0], "c": [0.0, 0.0, 13.093]}, "about": "Its lattice was relaxed beforehand in our DFT code, with r²SCAN+rVV10. It's the bulk layered crystal, and not a monolayer. Where the cell has several layers, only one holds a dopant.", "conduction_edge_at": "0.54 of the way from Γ to K", "valence_edge_at": "Γ"}, "cell": {"about": "One neutral dopant in a periodic cell with the undoped lattice, so the dopants form an ordered array, all of them substitutional, with no pairs, clusters or compensating defects. It doesn't show whether so much can be dissolved, or how much of it would be active in a real sample. In particular, one neutral dopant can't form a negative DX centre by taking another's electron.", "formula": "Mo8Se15S", "nearest_dopants_apart_ang": 6.6, "vectors_ang": [[3.305, -5.725, 0.0], [-6.611, 0.0, 0.0], [0.0, 0.0, -13.093]]}, "structure": {"method": "r²SCAN+rVV10 in VASP 6.6.1 (our patched build), on a k-mesh of 4×4×4, shifted off Γ, with our own optimiser. PBEsol first relaxed 6 starts with no symmetry in a cell of 72 atoms: the dopant on its site, with its neighbours moved out or in, with a bond broken in either of two ways, and shaken. r²SCAN+rVV10 then relaxed the lowest few there, each with the symmetry that it nearly had, and the best once more with no symmetry and a bond stretched. The lowest, and up to three others that might be lower at this concentration, were then relaxed in this cell. A form with less symmetry is taken only if it's lower by about 0.03 eV. In r²SCAN+rVV10, a dopant whose valence differs from the replaced atom's began with a moment, and unless one is given lost it, or was lower without it. A hybrid's own relaxation, which wasn't run, might trap a carrier that this leaves free.", "site": "Se site, beside 3 Mo", "point_group": "3m", "keeps_the_site's_symmetry": true, "dopant's_move_ang": 0.15, "bonds_ang": ["Mo 2.412", "Mo 2.412", "Mo 2.412"], "the_replaced_atom's_bonds_ang": ["Mo 2.530", "Mo 2.530", "Mo 2.530"], "atoms_near_the_dopant_ang": ["S 0.000 0.000 0.000", "Mo 1.635 -0.944 1.501", "Mo -1.635 -0.944 1.501", "Mo 0.000 1.888 1.501", "Se 0.000 0.000 3.193"]}, "lattice_strain": {"method": "r²SCAN+rVV10 in VASP 6.6.1 (our patched build): the doped cell's stress, less the undoped cell's and corrected for the plane waves' cutoff and the forces left on its atoms, over the host's stiffness. This is the strain that would free the cell, to first order, averaged over the dopant's orientations. It includes the free carriers' own effect. The bands below are at the undoped lattice, and the gap's further change is the undoped host's under this strain, in r²SCAN+rVV10.", "known_error": "Against measured lattices, for 17 dopants in Si, Ge, diamond, GaAs, GaSb and two oxides, the median error in the strain over the dopants' density was 0.25 Å³, or 9%, with every sign right, which passed our check. In those oxides, Nb's in SrTiO₃ was 1% too large, and Sn's in In₂O₃ 37% too small. It has no layered host.", "mean_linear_strain_percent": -0.246, "by_axis_percent": {"across c": -0.27, "along c": -0.196}, "linear_strain_over_the_dopants'_density_ang3": -1.22, "gap's_further_change_eV": -0.005}, "bands": {"method": "Each method is a self-consistent run in VASP 6.6.1 (our patched build) on the structure above, with a Gaussian smearing of 0.08 eV and no spin–orbit coupling. Our own script unfolds its orbitals by projecting them on the host's Bloch states. A doped cell's band edge is where most of the weight of the host's edge state has gone, so the dopant's own states may lie in the gap beyond it. Where the dopant splits degenerate states, an edge or valley is the mean of those that fold onto one k-point of the cell. Changes are from the same cell with no dopant, and an edge's own shift is against the mean potential at the cores of the host's atoms beyond the dopant's neighbours. A share on an atom is that of the weight within all the atoms' spheres. Carriers count as free where over half of their orbital (or 35%, if that gives a whole number of them) lies on the host's few states nearest the edge, or nearly all on its nearest dozen, and the edge itself holds some. Two filled orbitals that share one such state evenly count as one. The plane waves reach 330 eV, with the PAW files Mo_sv, S_GW and Se_GW. The array folds host states near the conduction edge onto each other, and the dopant's self-consistent potential mixes them. The scattering potential is the root-mean-square matrix element between those that first become nearly level, about 0.03 eV from the edge and 1.10 Å⁻¹ apart, times the cell's volume. Where a second band is nearly level at the same wavevector, the mean includes the element with it too, which may be zero by symmetry. In the Born approximation the rate of scattering between them goes as its square. It isn't a mobility, and says nothing of scattering between other states. It's left out where the dopant mixes them strongly with further levels.", "known_error": "For 11 isovalent dopants in tetrahedral hosts and In₂O₃, HSE06's change of gap, with the lattice free, always had the measured sign, and a median error of 0.02 eV, or 18% (15 to 34% in the meta-GGAs). It missed our check on the differences between one host's dopants. In our tests on F in ZnO and Al in Si, a cutoff of 620 eV with finer grids moved the meta-GGAs' change of gap, Fermi level and mass by at most 1%. For Al in 54 atoms of Si, a finer k-mesh moved HSE06's by 3%, 1% and under 1%. The array's shape matters. For 147 dopants in two shapes of cell, scaled to one concentration, r²SCAN's change of gap differed by a median of 0.012 eV (28% of it), and for one in ten by over 0.04 eV, or more than its own size.", "HSE06, a screened hybrid": {"k_mesh": "3×3×3, through Γ", "spin": "It was run without spin.", "outcome": "It gives no free carriers.", "undoped_gap_eV": 1.388, "gap_change_eV": 0.005, "conduction_edge": {"shift_eV": 0.017, "weight_kept_percent": 95, "on_the_dopant_percent": 1.0, "split_between": [{"shift_eV": 0.008, "weight_percent": 82}, {"shift_eV": 0.069, "weight_percent": 13}]}, "valence_edge": {"shift_eV": 0.012, "weight_kept_percent": 100, "on_the_dopant_percent": 2.3}, "gap_between_the_cell's_filled_and_empty_bands_at_the_k_points_run_eV": 1.384, "next_valleys": [{"band": "conduction", "at": "0.25 of the way from K to H", "from_the_edge_when_undoped_eV": 0.171, "change_eV": -0.053}, {"band": "valence", "at": "K", "from_the_edge_when_undoped_eV": 0.274, "change_eV": 0.034}], "conduction_band_at_the_level_that_one_electron_for_each_dopant_would_reach": {"slope_over_the_undoped_band's": 0.99, "at_each_pair_of_k_points": [1.05, 0.97, 0.98, 0.98], "with_only_the_seven_nearest_put_down_to_the_array": 0.99, "with_the_array's_own_slowing": 0.95, "weight_kept_percent": 98, "on_the_dopant_percent": 1.2, "mostly_in_its_shell": "p", "on_the_replaced_atom_when_undoped_percent": 1.0}}, "r²SCAN, a meta-GGA": {"k_mesh": "6×6×6, shifted off Γ", "spin": "It was run without spin.", "outcome": "It gives no free carriers.", "undoped_gap_eV": 0.998, "gap_change_eV": -0.001, "conduction_edge": {"shift_eV": 0.013, "weight_kept_percent": 95, "on_the_dopant_percent": 1.1, "split_between": [{"shift_eV": 0.008, "weight_percent": 88}, {"shift_eV": 0.067, "weight_percent": 7}]}, "valence_edge": {"shift_eV": 0.014, "weight_kept_percent": 99, "on_the_dopant_percent": 2.4}, "gap_between_the_cell's_filled_and_empty_bands_at_the_k_points_run_eV": 0.991, "next_valleys": [{"band": "conduction", "at": "0.25 of the way from K to H", "from_the_edge_when_undoped_eV": 0.179, "change_eV": -0.018}, {"band": "valence", "at": "K", "from_the_edge_when_undoped_eV": 0.323, "change_eV": 0.036}], "conduction_band_at_the_level_that_one_electron_for_each_dopant_would_reach": {"slope_over_the_undoped_band's": 0.99, "at_each_pair_of_k_points": [1.07, 0.98, 0.98, 0.98], "with_only_the_seven_nearest_put_down_to_the_array": 0.99, "with_the_array's_own_slowing": 0.96, "weight_kept_percent": 98, "on_the_dopant_percent": 1.3, "mostly_in_its_shell": "p", "on_the_replaced_atom_when_undoped_percent": 1.0}}, "TASK, a meta-GGA made for band gaps": {"k_mesh": "6×6×6, shifted off Γ", "spin": "It was run without spin.", "outcome": "It gives no free carriers.", "undoped_gap_eV": 1.223, "gap_change_eV": 0.014, "conduction_edge": {"shift_eV": 0.027, "weight_kept_percent": 85, "on_the_dopant_percent": 1.0, "split_between": [{"shift_eV": -0.066, "weight_percent": 12}, {"shift_eV": 0.024, "weight_percent": 80}]}, "valence_edge": {"shift_eV": 0.014, "weight_kept_percent": 99, "on_the_dopant_percent": 2.4}, "gap_between_the_cell's_filled_and_empty_bands_at_the_k_points_run_eV": 1.124, "next_valleys": [{"band": "conduction", "at": "0.25 of the way from K to H", "from_the_edge_when_undoped_eV": 0.032, "change_eV": -0.069}, {"band": "valence", "at": "K", "from_the_edge_when_undoped_eV": 0.33, "change_eV": 0.037}], "conduction_band_at_the_level_that_one_electron_for_each_dopant_would_reach": {"slope_over_the_undoped_band's": 0.96, "at_each_pair_of_k_points": [0.93, 1.01, 0.94], "with_only_the_seven_nearest_put_down_to_the_array": 0.96, "with_the_array's_own_slowing": 0.92, "weight_kept_percent": 98, "on_the_dopant_percent": 0.9, "mostly_in_its_shell": "p", "on_the_replaced_atom_when_undoped_percent": 1.3}, "scattering_potential_for_electrons_eV_ang3": 5.0, "notes": ["The cell's own gap is narrower than that between these edges, since other states lie between them."]}, "LAK, a meta-GGA made for gaps and bonding": {"k_mesh": "6×6×6, shifted off Γ", "spin": "It was run without spin.", "outcome": "It gives no free carriers.", "undoped_gap_eV": 1.062, "gap_change_eV": -0.004, "conduction_edge": {"shift_eV": 0.011, "weight_kept_percent": 96, "on_the_dopant_percent": 1.1, "split_between": [{"shift_eV": 0.006, "weight_percent": 87}, {"shift_eV": 0.062, "weight_percent": 8}]}, "valence_edge": {"shift_eV": 0.014, "weight_kept_percent": 99, "on_the_dopant_percent": 2.3}, "gap_between_the_cell's_filled_and_empty_bands_at_the_k_points_run_eV": 1.054, "next_valleys": [{"band": "conduction", "at": "0.25 of the way from K to H", "from_the_edge_when_undoped_eV": 0.172, "change_eV": -0.016}, {"band": "valence", "at": "K", "from_the_edge_when_undoped_eV": 0.315, "change_eV": 0.038}], "conduction_band_at_the_level_that_one_electron_for_each_dopant_would_reach": {"slope_over_the_undoped_band's": 0.99, "at_each_pair_of_k_points": [1.07, 0.97, 0.98, 0.98], "with_only_the_seven_nearest_put_down_to_the_array": 0.99, "with_the_array's_own_slowing": 0.95, "weight_kept_percent": 98, "on_the_dopant_percent": 1.3, "mostly_in_its_shell": "p", "on_the_replaced_atom_when_undoped_percent": 1.0}}, "agreement": "The methods agree on the number of free carriers. At the undoped lattice the gap changes by no more than 0.01 eV in HSE06, r²SCAN and LAK, and widens in TASK."}, "run_times": ["PBEsol relaxation of a doped cell in VASP, 6 runs (72 atoms): 848 to 1,709 s each on 8 vCPUs (AMD EPYC).", "r²SCAN+rVV10 relaxation of a doped cell in VASP, 2 runs (72 atoms): 923 to 2,363 s each on 32 vCPUs (AMD EPYC).", "r²SCAN+rVV10 relaxation of a doped cell in VASP (24 atoms): 286 s on 8 vCPUs (AMD EPYC).", "r²SCAN+rVV10 stress of the doped cell in VASP (24 atoms): 722 s on 16 vCPUs (Intel Xeon).", "r²SCAN+rVV10 stress of the undoped cell in VASP (24 atoms): 398 s on 16 vCPUs (Intel Xeon).", "r²SCAN bands of the doped cell in VASP (24 atoms): 411 s on 16 vCPUs (Intel Xeon).", "r²SCAN bands of the undoped cell in VASP (24 atoms): 417 s on 16 vCPUs (AMD EPYC).", "TASK bands of the doped cell in VASP (24 atoms): 299 s on 16 vCPUs (Intel Xeon).", "TASK bands of the undoped cell in VASP (24 atoms): 404 s on 16 vCPUs (AMD EPYC).", "LAK bands of the doped cell in VASP (24 atoms): 363 s on 16 vCPUs (Intel Xeon).", "LAK bands of the undoped cell in VASP (24 atoms): 345 s on 16 vCPUs (AMD EPYC).", "HSE06 bands of the doped cell in VASP (24 atoms): 2,063 s on 32 vCPUs (Intel Xeon).", "HSE06 bands of the undoped cell in VASP (24 atoms): 2,425 s on 32 vCPUs (AMD EPYC)."]}